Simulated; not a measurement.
{"formula": "Ba2FeNbO6", "space_group": "P-3m1", "property": "orbital make-up of the electronic states", "method": {"name": "r²SCAN+U (U = 2.5 eV on Fe), with Löwdin's projections of the states", "program": "our DFT code", "known_error": "In our tests on eleven compounds of Cr to Ni, VASP's U, which acts on other orbitals than our DFT code's, gave the d states 1 to 9 points more of the valence edge, in one made the lowest empty state another band's, and moved the d states' centre up by up to 0.4 eV and the anion's p down by up to 0.6 in the five where those were compared, while another choice of orbitals often changes a share by 10 to 60% of itself."}, "notes": ["Our DFT code projects the states on free atoms' orbitals, made orthogonal by Löwdin's method, and our own script averages over energy, so counts and shares are approximate.", "A shell's centre is the mean energy of the middle 80% of its filled states, over all its element's atoms, and its marks are the means around their 10% and 90% points. Its count includes its share of the bonds, so a formally empty shell has one too.", "What a shell has below the lowest energy that is counted, as in the 2s bands of N, O and F, is left out, so its count can be short.", "Energies are from the valence-band top, and states are counted down to −12 eV, or −17 for Ba 5p. A shell may have gaps between its marks, so its centre is a mean and needn't be a level. Weight in a distant band can pull a mark far out, and the centre too.", "The U lowers the filled states of the shell that it acts on and raises the empty ones, so these figures depend on its size.", "The shares of the highest filled and the lowest empty state are means over any states that are degenerate with them. Those within 0.3 eV can differ, since a flatter band nearby can outweigh that state.", "The rest of the states lies in shells that aren't named, such as most elements' outer s, or in no orbital, as between the atoms. Most metals' empty p shells aren't projected on, so their neighbours' counts and shares take in part of that weight.", "The empty d shell of Ba is projected on for the shares, and not for the counts.", "The d shell of Ba is wide enough to take in part of the neighbours' states, so its weight in the filled states can be too high.", "These states are calculated without spin–orbit coupling, which would split Ba 5p.", "The remaining notes are on the crystal's structure and ground state.", "In our tests on oxides, the gap in r²SCAN with a U missed measured ones by 0.5 eV on average, and was about as often too wide as too narrow.", "r²SCAN+U can choose the wrong magnetic order, or give one to a crystal that really has none."], "caution": "The crystal's structure or ground state is in some doubt; see the notes after the results.", "structure": {"cell": {"a": 5.809, "c": 14.207}, "sites": [["Ba", "2c", 0, 0, 0.2493], ["Ba", "2d", "1/3", "2/3", 0.0949], ["Ba", "2d", "1/3", "2/3", 0.3978], ["Fe", "1a", 0, 0, 0], ["Fe", "2d", "1/3", "2/3", 0.6498], ["Nb", "1b", 0, 0, 0.5], ["Nb", "2d", "1/3", "2/3", 0.844], ["O", "6i", 0.1625, 0.8375, 0.5804], ["O", "6i", 0.1674, 0.8326, 0.9181], ["O", "6i", 0.4854, 0.5146, 0.7519]], "relaxed_in": "r²SCAN+U (U = 2.5 eV on Fe)", "starting_structure": "a calculated one from the Alexandria database"}, "values": {"filled_shells": {"Ba 5p": {"electrons_per_atom": 5.9, "centre_eV": -10.73, "lower_mark_eV": -11.0, "upper_mark_eV": -9.6}, "Fe 3d": {"electrons_per_atom": 5.7, "centre_eV": -5.61, "lower_mark_eV": -6.6, "upper_mark_eV": -1.7}, "Nb 4d": {"electrons_per_atom": 2.6, "centre_eV": -3.68, "lower_mark_eV": -5.7, "upper_mark_eV": -2.4}, "O 2p": {"electrons_per_atom": 5.1, "centre_eV": -2.18, "lower_mark_eV": -4.5, "upper_mark_eV": -0.6}}, "shares_within_0.3_eV_of_the_valence_band_top_percent": {"O 2p": 83, "Fe 3d": 11, "Ba 5d": 2, "Nb 4d": 1, "the rest": 3}, "shares_within_0.3_eV_of_the_conduction_band_bottom_percent": {"Fe 3d": 75, "Nb 4d": 16, "O 2p": 6, "Ba 5d": 2, "the rest": 1}, "shares_of_the_highest_filled_state_percent": {"O 2p": 88, "Fe 3d": 8, "Ba 5d": 1, "Nb 4d": 1, "the rest": 2}, "shares_of_the_lowest_empty_state_percent": {"Fe 3d": 69, "Nb 4d": 19, "O 2p": 5, "Ba 5d": 5, "the rest": 2}, "other_spins_edge_below_the_valence_band_top_eV": 0.07, "other_spins_edge_above_the_conduction_band_bottom_eV": 0.26, "top_and_bottom_have_opposite_spins": true}, "ground_state": {"method": "r²SCAN+U", "program": "our DFT code", "energy_above_hull_meV_per_atom": 22, "magnetic_order": "ferrimagnetic", "kind_of_order_is_decided_in_this_method": false}, "notes_on_the_results": {"notes": ["The highest energy at which Ba 5p holds most of the states is −10.37 eV, and the next band begins 3.55 eV above that.", "The remaining notes are on the crystal's structure and ground state.", "The crystal lies 22 meV per atom above another structure of this formula, one from the Materials Project in space group Fm-3m.", "The magnetic order is undecided, since the lowest states are too close to rank with confidence."]}, "run_times": {"this_property": ["Our DFT code, r²SCAN+U single point with density of states, 2 runs (30 atoms, 75 k-points, 484-point k-mesh for the density of states, spin-polarised): 4.0 to 4.9 min each on 16 vCPUs (Intel Xeon).", "Of these, the runs added for the analysis of the shells (methods run: r²SCAN+U) used 64 vCPU-minutes.", "Of these, the runs added for the analysis of the band edges (methods run: r²SCAN+U) used 78 vCPU-minutes.", "A calculation may also rest on runs that weren't added for it."]}}